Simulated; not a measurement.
{"formula": "Sc2Zr2Co2In5", "space_group": "P2/m", "property": "magnetic moments under pressure", "method": {"name": "r²SCAN, from cells of slightly less and more volume with the shape and atoms relaxed, at 0 K", "program": "dft", "known_error": "In our tests of r²SCAN on three strongly magnetic metals, the net moment's fall with pressure was within 12% of the measured one in two of them, but three times too small in YFe₂, and in 29 crystals whose d ln m/d ln V was 1 or more, another meta-GGA found no magnetic order in half, and typically differed by a factor of two in the rest."}, "notes": ["The remaining notes are on the crystal's structure and ground state.", "r²SCAN can give a metal moments that are too large, or that the real one lacks, and can choose the wrong order."], "structure": {"cell": {"a": 7.441, "b": 3.283, "c": 9.189, "beta": 94.77}, "sites": [["Sc", "2m", 0.3145, 0, 0.1571], ["Zr", "2m", 0.2967, 0, 0.561], ["Co", "2n", 0.4263, 0.5, 0.3673], ["In", "1b", 0, 0.5, 0], ["In", "2n", 0.0439, 0.5, 0.3326], ["In", "2n", 0.3444, 0.5, 0.8574]], "relaxed_in": "r²SCAN", "starting_structure": "a calculated one, made by putting other elements into a structure from the Materials Project or the Crystallography Open Database and relaxing it with the learned potential PET-OMat"}, "values": {"log_moment_slope_with_log_volume": 1.86, "hydrostatic_bulk_modulus_GPa": 85.7}, "ground_state": {"method": "r²SCAN", "program": "dft", "energy_above_hull_meV_per_atom": 0, "magnetic_order": "antiferromagnetic"}, "notes_on_the_results": {"notes": ["With 2% less and more volume (steps of 0.02 in ln V), and the shape and atoms relaxed, in the same magnetic order, the pressure changes by +1.79 and −1.63 GPa, which is a bulk modulus of 85.7 GPa. Each 1% of volume changes a by 0.33%, b by 0.37% and c by 0.30%, and the angles too.", "The integral of the spin density's size, which is 0.28 μB per atom, changes by −3.73% when squeezed and by +3.70% when stretched, so d ln m/d ln V is 1.86."]}, "run_times": {"this_property": ["r²SCAN relaxation in a fixed cell, 7 runs (22 atoms, 200 k-points, spin-polarised): from 54 s (1 step) to 2.4 min (4 steps) on 16 vCPUs, summing to 11 min."]}}